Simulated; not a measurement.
{"formula": "LiLaPaN3", "space_group": "Cmcm", "property": "effective masses", "method": {"name": "r²SCAN without spin–orbit coupling or phonons, as the bare bands' conductivity masses, averaged over each edge's carriers at 300 K", "program": "The DFT code and BoltzTraP2 26.3.1", "known_error": "We have no test on f bands, whose masses depend strongly on the functional."}, "notes": ["A carrier's mass is the harmonic mean over directions.", "The distance to the next band is the least at one k-point, among the states within 0.1 eV of the edge.", "In reality an actinide's 5f bands are much changed by spin–orbit coupling and by correlation, which are left out, so the figures for any edge that is made of them are only a rough guide.", "Coordinates of k are in the reciprocal axes of the conventional cell.", "The remaining notes are on the crystal's structure and ground state.", "Few compounds of Pa have been made, so a missing competing phase is likelier than usual.", "The gap in r²SCAN is typically 20 to 30% too narrow, by our tests.", "With spin–orbit coupling a gap in r²SCAN is usually too narrow, so it needn't be nearer the real one than the gap without."], "structure": {"cell": {"a": 3.547, "b": 11.116, "c": 8.757}, "sites": [["Li", "4c", 0, 0.4727, 0.25], ["La", "4c", 0, 0.7376, 0.25], ["Pa", "4a", 0, 0, 0], ["N", "4c", 0, 0.0771, 0.25], ["N", "8f", 0, 0.3799, 0.0642]], "relaxed_in": "r²SCAN", "starting_structure": "a calculated one from the Alexandria database"}, "values": {"electron_mass_mₑ": 0.91, "electron_masses_by_direction_mₑ": {"along a": 0.78, "along b": 0.86, "along c": 1.2}, "electron_density_of_states_mass_mₑ": 1.3, "effective_density_of_conduction_states_at_300_K_per_cm3": 3.8e+19, "conduction_bottom_at": "near k = (0, 0.86, 0)", "distance_to_the_next_conduction_band_eV": 0.04, "hole_mass_mₑ": 1.7, "hole_masses_by_direction_mₑ": {"along a": 0.82, "along b": 2.9, "along c": 5.6}, "hole_density_of_states_mass_mₑ": 3.8, "effective_density_of_valence_states_at_300_K_per_cm3": 1.8e+20, "valence_top_at": "zone-boundary point k = (0.5, 0.5, 0)", "distance_to_the_next_valence_band_eV": 0.0}, "ground_state": {"method": "r²SCAN", "program": "dft", "energy_above_hull_meV_per_atom": 38, "magnetic_order": "none"}, "run_times": {"this_property": ["r²SCAN single point with band energies, 3 runs (12 atoms, 81 k-points): from 11 s (bands at 1 k-point) to 20 s (bands at 43 k-points) on 4 vCPUs (Intel Xeon), summing to 47 s.", "r²SCAN single point with band energies, 4 runs (12 atoms, 81 k-points): from 8 s (bands at 246 k-points) to 18 s (bands at 320 k-points) on 16 vCPUs (Intel Xeon), summing to 51 s.", "BoltzTraP2, band interpolation and Boltzmann transport (12 atoms, 6 bands, 556 irreducible k-points): 19 s on 4 vCPUs (AMD EPYC).", "Together these used 18 vCPU-minutes."]}}